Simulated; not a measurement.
{"formula": "CaCuSi4O10", "space_group": "P4/ncc", "property": "vacancy", "of": {"defect": "O vacancy", "site": ["O", "16g", 0.0068, 0.1486, 0.0816], "charge": 0}, "method": {"name": "r²SCAN supercell, relaxed in a fixed cell", "program": "dft", "known_error": "In 25 pure metals the vacancy's energy was 0.3 eV from the measured one on average and up to 1.1 eV off, and O's in twelve oxides 0.8 eV and up to 1.9; no alloy or metallic compound was checked, and of magnetic compounds only two oxides, whose O vacancies were 0.3 and 0.9 eV too high."}, "notes": ["It is in a ferromagnetic supercell of 128 atoms that repeats every 10.3 Å.", "In the compound the chemical potential of O is at most its element's, and wherever it is lower, the vacancy costs less by as much.", "Only the neutral defect was calculated, though in a crystal with a gap a charged one may cost less.", "An element's sites are numbered in the order in which the structure lists them.", "The remaining notes are on the crystal's structure and ground state.", "r²SCAN can choose the wrong magnetic order, or give one to a crystal that really has none."], "caution": "The crystal's structure or ground state is in some doubt; see the notes after the results.", "structure": {"origin_choice": 2, "cell": {"a": 7.306, "c": 15.155}, "sites": [["Ca", "4b", 0.75, 0.25, 0], ["Cu", "4c", 0.25, 0.25, 0.082], ["Si", "16g", 0.0022, 0.0731, 0.3531], ["O", "8f", 0.5391, 0.4609, 0.25], ["O", "16g", 0.003, 0.7072, 0.6258], ["O", "16g", 0.0068, 0.1486, 0.0816]], "relaxed_in": "r²SCAN", "starting_structure": "a measured one from the Crystallography Open Database"}, "values": {"formation_energy_with_its_atom_put_in_its_element_eV": 5.24, "the_same_with_no_atom_moved_eV": 5.69, "element_as": "O₂ molecules", "change_of_net_moment_muB": 0.0}, "ground_state": {"method": "r²SCAN", "program": "dft", "energy_above_hull_meV_per_atom": 12, "magnetic_order": "ferromagnetic", "kind_of_order_is_decided_in_this_method": false}, "notes_on_the_results": {"notes": ["Of the sites that DFT relaxed, the cheapest is O3.", "Relaxing moves the nearest atom, Si, by 0.17 Å inwards. The only distance that shortens by 0.4 Å or more, to under 3.6 Å, is Cu–Si, from 3.15 to 2.63 Å.", "The crystal's gap in r²SCAN is 2.15 eV, and the vacancy leaves 1.0 electrons in it, about 0.8 eV above the valence band.", "A learned potential (PET-OMat) gave DFT its first guesses, and found no other low minimum by pushing the atoms around this vacancy. From the undistorted crystal, DFT reached the same energy. Also relaxed: O1, 0.33 eV higher (its largest move is Si's 0.39 Å and its shortest new contact is Si–Si at 2.44 Å); O2, 0.55 eV higher (its largest move is Si's 0.38 Å and its shortest new contact is Si–Si at 2.50 Å).", "The remaining notes are on the crystal's structure and ground state.", "The magnetic order is undecided, since the lowest states are too close to rank with confidence.", "Without a U, the gap in r²SCAN of a compound with moments on an open d shell can be several times too narrow."]}, "run_times": {"this_property": ["The learned potential PET-OMat, relaxations of a supercell with a vacancy (127 atoms, 3 defect positions): 7.0 min on 16 vCPUs (AMD EPYC).", "r²SCAN relaxation in a fixed cell, 7 runs (4 k-points, spin-polarised): from 77 s (127 atoms, 6 steps) to 2.6 min (127 atoms, 8 steps) on 16 vCPUs (Intel Xeon), summing to 14 min.", "r²SCAN single point, 5 runs (spin-polarised): from 33 s (64 atoms, 36 k-points) to 4.8 min (127 atoms, 18 k-points) on 16 vCPUs (Intel Xeon), summing to 9.7 min.", "r²SCAN single point (64 atoms, 8 k-points, spin-polarised): 73 s on 4 vCPUs (Intel Xeon).", "Together these used 8.3 vCPU-hours.", "Its runs, timed or not, include those on the perfect crystal, but not any shared ones behind its element's energy."]}}